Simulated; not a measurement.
{"material": "amorphous Sr₀.₈Al₀.₂O₁.₁ on GaN", "family": "amorphous insulators on GaN and silicon carbide", "design": {"channel": "GaN", "host": "Sr", "guest": "Al", "share": 0.2, "nitrogen": 0}, "what": "one periodic stack of amorphous Sr₀.₈Al₀.₂O₁.₁ and GaN(0001), with two interfaces", "formula": "Al10Ga120Sr40H18N120O64", "method": "Quenched from the melt with the learned potential PET-MAD, and partly relaxed in r²SCAN with the channel's inner planes held. The barriers use this stack's line-up, HSE06 edges for the channel, and dielectric-dependent PBE0 edges for the vibrating glass. The channel is two mirrored halves, whose backs are capped with hydrogen and face each other across a gap.", "check_against_measurements": {"summary": "Barriers for holes were compared with 18 photoemission values from three groups, mostly of simple oxides on GaN. A change of insulator within one group's values was 0.63 eV off, against 1.03 eV for predicting no change, but among the metal oxides alone it was hardly better than predicting no change. Barriers for electrons failed the same check (1.6 eV off, no better than no change), and oxynitrides, the interface's own dipole and the other properties are unchecked.", "properties": {"barrier for holes": {"bar": "missed, with an error in a change of 0.63 eV, where 0.5 was allowed and predicting no change gives 1.03", "least_change_taken_as_resolved": "0.65 eV"}}, "failed": {"barrier for electrons": "an error in a change of 1.63 eV, against a bar of 0.50 and 1.60 for predicting no change"}}, "known_limit": "Against 12 measured cases on GaN and SiC, ten of this method's conduction edges were within about 0.8 eV, as often high as low. MgO's was about 3 eV too low, and that of an oxide of Al and Ti 1.5 eV too high. So a change in the barrier for electrons between insulators was no better than predicting none.", "caveats": ["By our own rule, a cell is partly crystallised if its cations' strongest Bragg peak is over half a perfect crystal's. Glassy ones have 0.15 to 0.4 of it, and some lie between.", "The hybrid's gaps of these glasses can miss those of real films by about 2 eV either way. Silica's is 9.9 eV against a measured 8.9 (Afanas'ev and Stesmans, 2000), and MgO's barriers on GaN are 2.3 eV for holes and 0.1 for electrons, against a measured 1.2 and 2.8 (Supardan and colleagues, 2019)."], "quench_ps": 14.1, "partly_crystallised": false, "strongest_bragg_peak_of_the_cations": 0.202, "barriers_ev": {"electrons": 1.198, "holes": 0.619}, "r2scan_gap_at_one_k_point_ev": 1.868, "largest_force_left_ev_angstrom": 0.205, "structure_from_learned_potential": {"lattice_angstrom": [[9.567, 5.524, 0.0], [-9.567, 5.524, 0.0], [0.0, 0.0, 50.688]], "sites_fractional": [["Ga", 0.0014, 0.4996, 0.5466], ["Ga", 0.1657, 0.8368, 0.5572], ["Ga", 0.0043, 0.0017, 0.5573], ["Ga", 0.1856, 0.3373, 0.5561], ["Ga", 0.336, 0.6744, 0.553], ["Ga", 0.3313, 0.1671, 0.5424], ["Ga", 0.5033, 0.5016, 0.545], ["Ga", 0.6708, 0.836, 0.5562], ["Ga", 0.5076, 0.0054, 0.5531], ["Ga", 0.6541, 0.3297, 0.5548], ["Ga", 0.8397, 0.6637, 0.5563], ["Ga", 0.8402, 0.1736, 0.5566], ["N", 0.1667, 0.6717, 0.541], ["N", 0.3347, 0.9999, 0.5407], ["N", 0.1643, 0.1675, 0.5395], ["N", 0.3383, 0.5086, 0.5401], ["N", 0.5052, 0.8368, 0.5406], ["N", 0.4984, 0.3344, 0.5371], ["N", 0.674, 0.6681, 0.5414], ["N", 0.8376, 0.0041, 0.5428], ["N", 0.6722, 0.1727, 0.5414], ["N", 0.8297, 0.4925, 0.5407], ["N", 0.0023, 0.8343, 0.5422], ["N", 0.0138, 0.3368, 0.5421], ["Ga", 0.168, 0.6693, 0.5019], ["Ga", 0.3333, 0.9959, 0.5016], ["Ga", 0.1619, 0.166, 0.5013], ["Ga", 0.3312, 0.5006, 0.5015], ["Ga", 0.502, 0.8339, 0.5026], ["Ga", 0.5023, 0.3341, 0.4991], ["Ga", 0.671, 0.6707, 0.5021], ["Ga", 0.8341, 0.0007, 0.504], ["Ga", 0.6683, 0.1676, 0.5031], ["Ga", 0.8311, 0.4995, 0.502], ["Ga", 0.0009, 0.8343, 0.5037], ["Ga", 0.0008, 0.331, 0.5025], ["N", 0.0, 0.5, 0.4897], ["N", 0.1667, 0.8333, 0.4897], ["N", 0.0, 0.0, 0.4897], ["N", 0.1667, 0.3333, 0.4897], ["N", 0.3333, 0.6667, 0.4897], ["N", 0.3333, 0.1667, 0.4897], ["N", 0.5, 0.5, 0.4897], ["N", 0.6667, 0.8333, 0.4897], ["N", 0.5, 0.0, 0.4897], ["N", 0.6667, 0.3333, 0.4897], ["N", 0.8333, 0.6667, 0.4897], ["N", 0.8333, 0.1667, 0.4897], ["Ga", 0.0, 0.5, 0.4511], ["Ga", 0.1667, 0.8333, 0.4511], ["Ga", 0.0, 0.0, 0.4511], ["Ga", 0.1667, 0.3333, 0.4511], ["Ga", 0.3333, 0.6667, 0.4511], ["Ga", 0.3333, 0.1667, 0.4511], ["Ga", 0.5, 0.5, 0.4511], ["Ga", 0.6667, 0.8333, 0.4511], ["Ga", 0.5, 0.0, 0.4511], ["Ga", 0.6667, 0.3333, 0.4511], ["Ga", 0.8333, 0.6667, 0.4511], ["Ga", 0.8333, 0.1667, 0.4511], ["N", 0.1667, 0.6667, 0.4384], ["N", 0.3333, 1.0, 0.4384], ["N", 0.1667, 0.1667, 0.4384], ["N", 0.3333, 0.5, 0.4384], ["N", 0.5, 0.8333, 0.4384], ["N", 0.5, 0.3333, 0.4384], ["N", 0.6667, 0.6667, 0.4384], ["N", 0.8333, 1.0, 0.4384], ["N", 0.6667, 0.1667, 0.4384], ["N", 0.8333, 0.5, 0.4384], ["N", 0.0, 0.8333, 0.4384], ["N", 1.0, 0.3333, 0.4384], ["Ga", 0.1667, 0.6667, 0.3998], ["Ga", 0.3333, 1.0, 0.3998], ["Ga", 0.1667, 0.1667, 0.3998], ["Ga", 0.3333, 0.5, 0.3998], ["Ga", 0.5, 0.8333, 0.3998], ["Ga", 0.5, 0.3333, 0.3998], ["Ga", 0.6667, 0.6667, 0.3998], ["Ga", 0.8333, 1.0, 0.3998], ["Ga", 0.6667, 0.1667, 0.3998], ["Ga", 0.8333, 0.5, 0.3998], ["Ga", 0.0, 0.8333, 0.3998], ["Ga", 1.0, 0.3333, 0.3998], ["N", 0.0, 0.5, 0.3872], ["N", 0.1667, 0.8333, 0.3872], ["N", 0.0, 0.0, 0.3872], ["N", 0.1667, 0.3333, 0.3872], ["N", 0.3333, 0.6667, 0.3872], ["N", 0.3333, 0.1667, 0.3872], ["N", 0.5, 0.5, 0.3872], ["N", 0.6667, 0.8333, 0.3872], ["N", 0.5, 0.0, 0.3872], ["N", 0.6667, 0.3333, 0.3872], ["N", 0.8333, 0.6667, 0.3872], ["N", 0.8333, 0.1667, 0.3872], ["Ga", 0.0, 0.5, 0.3486], ["Ga", 0.1667, 0.8333, 0.3486], ["Ga", 0.0, 0.0, 0.3486], ["Ga", 0.1667, 0.3333, 0.3486], ["Ga", 0.3333, 0.6667, 0.3486], ["Ga", 0.3333, 0.1667, 0.3486], ["Ga", 0.5, 0.5, 0.3486], ["Ga", 0.6667, 0.8333, 0.3486], ["Ga", 0.5, 0.0, 0.3486], ["Ga", 0.6667, 0.3333, 0.3486], ["Ga", 0.8333, 0.6667, 0.3486], ["Ga", 0.8333, 0.1667, 0.3486], ["N", 0.1667, 0.6667, 0.336], ["N", 0.3333, 1.0, 0.336], ["N", 0.1667, 0.1667, 0.336], ["N", 0.3333, 0.5, 0.336], ["N", 0.5, 0.8333, 0.336], ["N", 0.5, 0.3333, 0.336], ["N", 0.6667, 0.6667, 0.336], ["N", 0.8333, 1.0, 0.336], ["N", 0.6667, 0.1667, 0.336], ["N", 0.8333, 0.5, 0.336], ["N", 0.0, 0.8333, 0.336], ["N", 1.0, 0.3333, 0.336], ["H", 0.3333, 1.0, 0.3158], ["H", 0.1667, 0.1667, 0.3158], ["H", 0.3333, 0.5, 0.3158], ["H", 0.5, 0.8333, 0.3158], ["H", 0.6667, 0.6667, 0.3158], ["H", 0.6667, 0.1667, 0.3158], ["H", 0.8333, 0.5, 0.3158], ["H", 0.0, 0.8333, 0.3158], ["H", 1.0, 0.3333, 0.3158], ["Ga", 0.0016, 0.4934, 0.0011], ["Ga", 0.1724, 0.8315, 0.0011], ["Ga", 0.0007, 0.997, 0.9981], ["Ga", 0.1731, 0.3337, 0.9993], ["Ga", 0.3333, 0.6644, 0.0003], ["Ga", 0.3377, 0.1667, 0.9987], ["Ga", 0.5038, 0.5008, 0.9992], ["Ga", 0.6683, 0.8319, 0.0003], ["Ga", 0.5042, 0.996, 0.0012], ["Ga", 0.6695, 0.3353, 0.0015], ["Ga", 0.8419, 0.6648, 0.999], ["Ga", 0.8356, 0.1668, 0.0006], ["N", 0.1676, 0.6632, 0.0135], ["N", 0.3384, 0.0002, 0.0122], ["N", 0.1697, 0.1639, 0.0112], ["N", 0.3369, 0.4995, 0.013], ["N", 0.5006, 0.8302, 0.0131], ["N", 0.5002, 0.3333, 0.0126], ["N", 0.6738, 0.6663, 0.0115], ["N", 0.8364, 0.9995, 0.0126], ["N", 0.6681, 0.1656, 0.0131], ["N", 0.8361, 0.4986, 0.0134], ["N", 0.0047, 0.8338, 0.0123], ["N", 0.0043, 0.329, 0.0127], ["Ga", 0.167, 0.6662, 0.0515], ["Ga", 0.334, 0.0005, 0.0511], ["Ga", 0.1669, 0.1661, 0.0503], ["Ga", 0.3338, 0.4998, 0.0511], ["Ga", 0.4999, 0.8326, 0.0515], ["Ga", 0.4994, 0.3334, 0.051], ["Ga", 0.6678, 0.6663, 0.0506], ["Ga", 0.8343, 0.0, 0.0509], ["Ga", 0.6671, 0.1666, 0.0515], ["Ga", 0.8338, 0.5004, 0.0515], ["Ga", 0.0002, 0.8336, 0.0508], ["Ga", 0.0009, 0.3327, 0.0512], ["N", 0.0, 0.5, 0.0639], ["N", 0.1667, 0.8333, 0.0639], ["N", 0.0, 0.0, 0.0639], ["N", 0.1667, 0.3333, 0.0639], ["N", 0.3333, 0.6667, 0.0639], ["N", 0.3333, 0.1667, 0.0639], ["N", 0.5, 0.5, 0.0639], ["N", 0.6667, 0.8333, 0.0639], ["N", 0.5, 0.0, 0.0639], ["N", 0.6667, 0.3333, 0.0639], ["N", 0.8333, 0.6667, 0.0639], ["N", 0.8333, 0.1667, 0.0639], ["Ga", 0.0, 0.5, 0.1025], ["Ga", 0.1667, 0.8333, 0.1025], ["Ga", 0.0, 0.0, 0.1025], ["Ga", 0.1667, 0.3333, 0.1025], ["Ga", 0.3333, 0.6667, 0.1025], ["Ga", 0.3333, 0.1667, 0.1025], ["Ga", 0.5, 0.5, 0.1025], ["Ga", 0.6667, 0.8333, 0.1025], ["Ga", 0.5, 0.0, 0.1025], ["Ga", 0.6667, 0.3333, 0.1025], ["Ga", 0.8333, 0.6667, 0.1025], ["Ga", 0.8333, 0.1667, 0.1025], ["N", 0.1667, 0.6667, 0.1151], ["N", 0.3333, 1.0, 0.1151], ["N", 0.1667, 0.1667, 0.1151], ["N", 0.3333, 0.5, 0.1151], ["N", 0.5, 0.8333, 0.1151], ["N", 0.5, 0.3333, 0.1151], ["N", 0.6667, 0.6667, 0.1151], ["N", 0.8333, 1.0, 0.1151], ["N", 0.6667, 0.1667, 0.1151], ["N", 0.8333, 0.5, 0.1151], ["N", 0.0, 0.8333, 0.1151], ["N", 1.0, 0.3333, 0.1151], ["Ga", 0.1667, 0.6667, 0.1537], ["Ga", 0.3333, 1.0, 0.1537], ["Ga", 0.1667, 0.1667, 0.1537], ["Ga", 0.3333, 0.5, 0.1537], ["Ga", 0.5, 0.8333, 0.1537], ["Ga", 0.5, 0.3333, 0.1537], ["Ga", 0.6667, 0.6667, 0.1537], ["Ga", 0.8333, 1.0, 0.1537], ["Ga", 0.6667, 0.1667, 0.1537], ["Ga", 0.8333, 0.5, 0.1537], ["Ga", 0.0, 0.8333, 0.1537], ["Ga", 1.0, 0.3333, 0.1537], ["N", 0.0, 0.5, 0.1663], ["N", 0.1667, 0.8333, 0.1663], ["N", 0.0, 0.0, 0.1663], ["N", 0.1667, 0.3333, 0.1663], ["N", 0.3333, 0.6667, 0.1663], ["N", 0.3333, 0.1667, 0.1663], ["N", 0.5, 0.5, 0.1663], ["N", 0.6667, 0.8333, 0.1663], ["N", 0.5, 0.0, 0.1663], ["N", 0.6667, 0.3333, 0.1663], ["N", 0.8333, 0.6667, 0.1663], ["N", 0.8333, 0.1667, 0.1663], ["Ga", 0.0, 0.5, 0.205], ["Ga", 0.1667, 0.8333, 0.205], ["Ga", 0.0, 0.0, 0.205], ["Ga", 0.1667, 0.3333, 0.205], ["Ga", 0.3333, 0.6667, 0.205], ["Ga", 0.3333, 0.1667, 0.205], ["Ga", 0.5, 0.5, 0.205], ["Ga", 0.6667, 0.8333, 0.205], ["Ga", 0.5, 0.0, 0.205], ["Ga", 0.6667, 0.3333, 0.205], ["Ga", 0.8333, 0.6667, 0.205], ["Ga", 0.8333, 0.1667, 0.205], ["N", 0.1667, 0.6667, 0.2176], ["N", 0.3333, 1.0, 0.2176], ["N", 0.1667, 0.1667, 0.2176], ["N", 0.3333, 0.5, 0.2176], ["N", 0.5, 0.8333, 0.2176], ["N", 0.5, 0.3333, 0.2176], ["N", 0.6667, 0.6667, 0.2176], ["N", 0.8333, 1.0, 0.2176], ["N", 0.6667, 0.1667, 0.2176], ["N", 0.8333, 0.5, 0.2176], ["N", 0.0, 0.8333, 0.2176], ["N", 1.0, 0.3333, 0.2176], ["H", 0.3333, 1.0, 0.2377], ["H", 0.1667, 0.1667, 0.2377], ["H", 0.3333, 0.5, 0.2377], ["H", 0.5, 0.8333, 0.2377], ["H", 0.6667, 0.6667, 0.2377], ["H", 0.6667, 0.1667, 0.2377], ["H", 0.8333, 0.5, 0.2377], ["H", 0.0, 0.8333, 0.2377], ["H", 1.0, 0.3333, 0.2377], ["O", 0.6675, 0.2278, 0.6421], ["Sr", 0.7973, 0.1506, 0.8168], ["Sr", 0.4582, 0.0615, 0.6652], ["O", 0.2907, 0.6658, 0.8492], ["Sr", 0.3504, 0.5103, 0.8705], ["O", 0.4057, 0.2435, 0.8826], ["O", 0.987, 0.908, 0.9024], ["Al", 0.128, 0.615, 0.7612], ["O", 0.8572, 0.2108, 0.5917], ["O", 0.5414, 0.316, 0.6956], ["Sr", 0.8162, 0.3928, 0.9309], ["O", 0.6627, 0.8106, 0.5914], ["O", 0.0618, 0.6501, 0.9206], ["O", 0.8729, 0.5895, 0.6484], ["Sr", 0.9621, 0.6924, 0.8838], ["O", 0.6529, 0.3966, 0.7466], ["O", 0.6573, 0.8905, 0.7298], ["O", 0.1761, 0.6854, 0.683], ["O", 0.3312, 0.6516, 0.9642], ["Al", 0.6595, 0.3113, 0.7176], ["Sr", 0.1466, 0.4511, 0.6969], ["O", 0.3924, 0.8454, 0.6358], ["O", 0.9263, 0.149, 0.7788], ["O", 0.8553, 0.5952, 0.8387], ["Sr", 0.6377, 0.4138, 0.8573], ["O", 0.1637, 0.9163, 0.8379], ["Al", 0.4724, 0.1283, 0.8912], ["O", 0.7414, 0.0062, 0.919], ["O", 0.3561, 0.5251, 0.917], ["Sr", 0.7514, 0.5319, 0.7885], ["O", 0.3538, 0.2016, 0.6463], ["Sr", 0.4623, 0.5812, 0.6061], ["O", 0.2317, 0.1134, 0.7684], ["O", 0.1329, 0.4745, 0.7458], ["Sr", 0.8427, 0.7949, 0.6222], ["O", 0.9952, 0.4924, 0.9652], ["Sr", 0.7944, 0.7884, 0.9356], ["O", 0.328, 0.9576, 0.8961], ["O", 0.0608, 0.4086, 0.6474], ["Sr", 0.1488, 0.0604, 0.8711], ["O", 0.3934, 0.5471, 0.7055], ["O", 0.665, 0.8525, 0.9646], ["O", 0.5875, 0.3277, 0.5876], ["Sr", 0.0539, 0.2147, 0.6195], ["O", 0.6496, 0.8999, 0.8213], ["Al", 0.2422, 0.8195, 0.7068], ["O", 0.1454, 0.7329, 0.7355], ["Sr", 0.083, 0.0404, 0.8072], ["O", 0.9093, 0.8217, 0.7902], ["Sr", 0.4474, 0.6727, 0.8113], ["Sr", 0.511, 0.4002, 0.9239], ["Sr", 0.7505, 0.8894, 0.7716], ["O", 0.7342, 0.5214, 0.9014], ["O", 0.4163, 0.8678, 0.7108], ["O", 0.998, 0.9932, 0.9616], ["Sr", 0.8435, 0.2449, 0.6703], ["Sr", 0.7875, 0.7769, 0.8344], ["O", 0.4932, 0.5108, 0.9631], ["Al", 0.5206, 0.1623, 0.9537], ["Sr", 0.6027, 0.4242, 0.6532], ["O", 0.2096, 0.8536, 0.5926], ["Sr", 0.6805, 0.0139, 0.6205], ["O", 0.9704, 0.5548, 0.7779], ["O", 0.6516, 0.3234, 0.9654], ["O", 0.6148, 0.1408, 0.73], ["O", 0.0648, 0.194, 0.7076], ["O", 0.0485, 0.0225, 0.5916], ["Sr", 0.8611, 0.9644, 0.6933], ["Sr", 0.1722, 0.9724, 0.9356], ["Sr", 0.1137, 0.6419, 0.638], ["Sr", 0.4747, 0.7365, 0.6724], ["O", 0.8774, 0.664, 0.9626], ["O", 0.5643, 0.1981, 0.9206], ["O", 0.2711, 0.7022, 0.7831], ["Sr", 0.1374, 0.2589, 0.7527], ["Sr", 0.858, 0.3177, 0.7573], ["Al", 0.5946, 0.9883, 0.7146], ["O", 0.6515, 0.0087, 0.6817], ["Al", 0.0296, 0.6556, 0.9542], ["O", 0.8355, 0.3814, 0.7078], ["Al", 0.3397, 0.5088, 0.9519], ["O", 0.853, 0.7645, 0.717], ["O", 0.5873, 0.1223, 0.867], ["Sr", 0.0037, 0.175, 0.9383], ["O", 0.4972, 0.9978, 0.5888], ["Sr", 0.4805, 0.1689, 0.7678], ["O", 0.2644, 0.3457, 0.5882], ["O", 0.5269, 0.0094, 0.9621], ["Al", 0.683, 0.005, 0.9511], ["Sr", 0.278, 0.1991, 0.6908], ["O", 0.3286, 0.6825, 0.589], ["O", 0.1785, 0.81, 0.9647], ["Sr", 0.7362, 0.011, 0.8734], ["Sr", 0.3313, 0.1418, 0.6033], ["O", 0.362, 0.1532, 0.9619], ["Sr", 0.374, 0.911, 0.8492], ["O", 0.9514, 0.0747, 0.8481], ["O", 0.5622, 0.6404, 0.7705], ["Sr", 0.0574, 0.885, 0.746], ["O", 0.195, 0.348, 0.9626], ["O", 0.821, 0.164, 0.9638], ["O", 0.548, 0.5699, 0.8434], ["O", 0.857, 0.6353, 0.5902], ["Sr", 0.0869, 0.678, 0.8189], ["Sr", 0.6119, 0.5773, 0.7264], ["Sr", 0.8083, 0.4023, 0.6105], ["Sr", 0.9306, 0.6236, 0.6947], ["O", 0.6815, 0.2631, 0.7957], ["O", 0.8781, 0.0219, 0.6457], ["Sr", 0.4071, 0.6901, 0.7435], ["Al", 0.3591, 0.8443, 0.6021], ["O", 0.5852, 0.6375, 0.645], ["Sr", 0.3168, 0.7584, 0.9253], ["O", 0.2224, 0.9643, 0.701]]}, "structure_after_r2scan": {"lattice_angstrom": [[9.567, 5.524, 0.0], [-9.567, 5.524, 0.0], [0.0, 0.0, 50.688]], "sites_fractional": [["Ga", 0.9991, 0.4987, 0.5476], ["Ga", 0.1616, 0.8347, 0.5566], ["Ga", 0.9975, 0.0003, 0.5573], ["Ga", 0.1805, 0.3362, 0.5565], ["Ga", 0.3336, 0.6722, 0.5532], ["Ga", 0.3294, 0.1633, 0.5424], ["Ga", 0.5072, 0.4936, 0.5491], ["Ga", 0.6657, 0.832, 0.5567], ["Ga", 0.5038, 0.0026, 0.5533], ["Ga", 0.6508, 0.3326, 0.554], ["Ga", 0.841, 0.6645, 0.5568], ["Ga", 0.8337, 0.1724, 0.5572], ["N", 0.1645, 0.6697, 0.5409], ["N", 0.3319, 0.9963, 0.5402], ["N", 0.1627, 0.166, 0.5403], ["N", 0.3416, 0.5061, 0.5417], ["N", 0.5023, 0.8348, 0.5407], ["N", 0.494, 0.329, 0.536], ["N", 0.6728, 0.6655, 0.5422], ["N", 0.8315, 0.0028, 0.543], ["N", 0.6674, 0.1729, 0.5417], ["N", 0.8287, 0.4934, 0.5408], ["N", 0.0003, 0.8358, 0.5419], ["N", 0.0094, 0.3348, 0.5424], ["Ga", 0.1675, 0.6688, 0.5021], ["Ga", 0.3332, 0.9956, 0.5015], ["Ga", 0.1617, 0.166, 0.5017], ["Ga", 0.3334, 0.5007, 0.5026], ["Ga", 0.5017, 0.8337, 0.5027], ["Ga", 0.5017, 0.3346, 0.4989], ["Ga", 0.6695, 0.669, 0.503], ["Ga", 0.8328, 0.0002, 0.5042], ["Ga", 0.6676, 0.1677, 0.5033], ["Ga", 0.8312, 0.4997, 0.5022], ["Ga", 0.0003, 0.8343, 0.5037], ["Ga", 0.0006, 0.3311, 0.5028], ["N", 0.0, 0.5, 0.4897], ["N", 0.1667, 0.8333, 0.4897], ["N", 0.0, 0.0, 0.4897], ["N", 0.1667, 0.3333, 0.4897], ["N", 0.3333, 0.6667, 0.4897], ["N", 0.3333, 0.1667, 0.4897], ["N", 0.5, 0.5, 0.4897], ["N", 0.6667, 0.8333, 0.4897], ["N", 0.5, 0.0, 0.4897], ["N", 0.6667, 0.3333, 0.4897], ["N", 0.8333, 0.6667, 0.4897], ["N", 0.8333, 0.1667, 0.4897], ["Ga", 0.0, 0.5, 0.4511], ["Ga", 0.1667, 0.8333, 0.4511], ["Ga", 0.0, 0.0, 0.4511], ["Ga", 0.1667, 0.3333, 0.4511], ["Ga", 0.3333, 0.6667, 0.4511], ["Ga", 0.3333, 0.1667, 0.4511], ["Ga", 0.5, 0.5, 0.4511], ["Ga", 0.6667, 0.8333, 0.4511], ["Ga", 0.5, 0.0, 0.4511], ["Ga", 0.6667, 0.3333, 0.4511], ["Ga", 0.8333, 0.6667, 0.4511], ["Ga", 0.8333, 0.1667, 0.4511], ["N", 0.1667, 0.6667, 0.4384], ["N", 0.3333, 1.0, 0.4384], ["N", 0.1667, 0.1667, 0.4384], ["N", 0.3333, 0.5, 0.4384], ["N", 0.5, 0.8333, 0.4384], ["N", 0.5, 0.3333, 0.4384], ["N", 0.6667, 0.6667, 0.4384], ["N", 0.8333, 1.0, 0.4384], ["N", 0.6667, 0.1667, 0.4384], ["N", 0.8333, 0.5, 0.4384], ["N", 0.0, 0.8333, 0.4384], ["N", 1.0, 0.3333, 0.4384], ["Ga", 0.1667, 0.6667, 0.3998], ["Ga", 0.3333, 1.0, 0.3998], ["Ga", 0.1667, 0.1667, 0.3998], ["Ga", 0.3333, 0.5, 0.3998], ["Ga", 0.5, 0.8333, 0.3998], ["Ga", 0.5, 0.3333, 0.3998], ["Ga", 0.6667, 0.6667, 0.3998], ["Ga", 0.8333, 1.0, 0.3998], ["Ga", 0.6667, 0.1667, 0.3998], ["Ga", 0.8333, 0.5, 0.3998], ["Ga", 0.0, 0.8333, 0.3998], ["Ga", 1.0, 0.3333, 0.3998], ["N", 0.0, 0.5, 0.3872], ["N", 0.1667, 0.8333, 0.3872], ["N", 0.0, 0.0, 0.3872], ["N", 0.1667, 0.3333, 0.3872], ["N", 0.3333, 0.6667, 0.3872], ["N", 0.3333, 0.1667, 0.3872], ["N", 0.5, 0.5, 0.3872], ["N", 0.6667, 0.8333, 0.3872], ["N", 0.5, 0.0, 0.3872], ["N", 0.6667, 0.3333, 0.3872], ["N", 0.8333, 0.6667, 0.3872], ["N", 0.8333, 0.1667, 0.3872], ["Ga", 0.0, 0.5, 0.3486], ["Ga", 0.1667, 0.8333, 0.3486], ["Ga", 0.0, 0.0, 0.3486], ["Ga", 0.1667, 0.3333, 0.3486], ["Ga", 0.3333, 0.6667, 0.3486], ["Ga", 0.3333, 0.1667, 0.3486], ["Ga", 0.5, 0.5, 0.3486], ["Ga", 0.6667, 0.8333, 0.3486], ["Ga", 0.5, 0.0, 0.3486], ["Ga", 0.6667, 0.3333, 0.3486], ["Ga", 0.8333, 0.6667, 0.3486], ["Ga", 0.8333, 0.1667, 0.3486], ["N", 0.1667, 0.6667, 0.336], ["N", 0.3333, 1.0, 0.336], ["N", 0.1667, 0.1667, 0.336], ["N", 0.3333, 0.5, 0.336], ["N", 0.5, 0.8333, 0.336], ["N", 0.5, 0.3333, 0.336], ["N", 0.6667, 0.6667, 0.336], ["N", 0.8333, 1.0, 0.336], ["N", 0.6667, 0.1667, 0.336], ["N", 0.8333, 0.5, 0.336], ["N", 0.0, 0.8333, 0.336], ["N", 1.0, 0.3333, 0.336], ["H", 0.3333, 1.0, 0.3158], ["H", 0.1667, 0.1667, 0.3158], ["H", 0.3333, 0.5, 0.3158], ["H", 0.5, 0.8333, 0.3158], ["H", 0.6667, 0.6667, 0.3158], ["H", 0.6667, 0.1667, 0.3158], ["H", 0.8333, 0.5, 0.3158], ["H", 0.0, 0.8333, 0.3158], ["H", 1.0, 0.3333, 0.3158], ["Ga", 0.9994, 0.495, 0.0008], ["Ga", 0.1696, 0.8322, 0.0009], ["Ga", 0.9989, 0.9978, 0.9982], ["Ga", 0.17, 0.3341, 0.9996], ["Ga", 0.3314, 0.666, 0.0005], ["Ga", 0.3355, 0.1679, 0.999], ["Ga", 0.5004, 0.5014, 0.999], ["Ga", 0.6664, 0.8334, 0.0006], ["Ga", 0.5018, 0.9977, 0.0013], ["Ga", 0.6677, 0.336, 0.0016], ["Ga", 0.838, 0.6654, 0.9994], ["Ga", 0.8332, 0.1673, 0.0008], ["N", 0.1655, 0.6643, 0.0135], ["N", 0.3359, 0.0007, 0.0123], ["N", 0.1679, 0.1651, 0.0115], ["N", 0.3344, 0.5004, 0.0131], ["N", 0.4987, 0.8319, 0.0132], ["N", 0.4985, 0.3348, 0.0127], ["N", 0.6703, 0.6668, 0.0115], ["N", 0.835, 0.0004, 0.0128], ["N", 0.6661, 0.1664, 0.0134], ["N", 0.8343, 0.4996, 0.0135], ["N", 0.0024, 0.8342, 0.0124], ["N", 0.002, 0.3306, 0.0127], ["Ga", 0.1666, 0.6663, 0.0514], ["Ga", 0.3336, 0.0004, 0.0511], ["Ga", 0.1667, 0.1663, 0.0504], ["Ga", 0.3335, 0.4999, 0.0511], ["Ga", 0.4996, 0.8329, 0.0514], ["Ga", 0.4992, 0.3337, 0.051], ["Ga", 0.6672, 0.6663, 0.0506], ["Ga", 0.8342, 0.0002, 0.051], ["Ga", 0.6668, 0.1667, 0.0515], ["Ga", 0.8336, 0.5005, 0.0514], ["Ga", 1.0, 0.8337, 0.0508], ["Ga", 0.0007, 0.3331, 0.0512], ["N", 0.0, 0.5, 0.0639], ["N", 0.1667, 0.8333, 0.0639], ["N", 0.0, 0.0, 0.0639], ["N", 0.1667, 0.3333, 0.0639], ["N", 0.3333, 0.6667, 0.0639], ["N", 0.3333, 0.1667, 0.0639], ["N", 0.5, 0.5, 0.0639], ["N", 0.6667, 0.8333, 0.0639], ["N", 0.5, 0.0, 0.0639], ["N", 0.6667, 0.3333, 0.0639], ["N", 0.8333, 0.6667, 0.0639], ["N", 0.8333, 0.1667, 0.0639], ["Ga", 0.0, 0.5, 0.1025], ["Ga", 0.1667, 0.8333, 0.1025], ["Ga", 0.0, 0.0, 0.1025], ["Ga", 0.1667, 0.3333, 0.1025], ["Ga", 0.3333, 0.6667, 0.1025], ["Ga", 0.3333, 0.1667, 0.1025], ["Ga", 0.5, 0.5, 0.1025], ["Ga", 0.6667, 0.8333, 0.1025], ["Ga", 0.5, 0.0, 0.1025], ["Ga", 0.6667, 0.3333, 0.1025], ["Ga", 0.8333, 0.6667, 0.1025], ["Ga", 0.8333, 0.1667, 0.1025], ["N", 0.1667, 0.6667, 0.1151], ["N", 0.3333, 1.0, 0.1151], ["N", 0.1667, 0.1667, 0.1151], ["N", 0.3333, 0.5, 0.1151], ["N", 0.5, 0.8333, 0.1151], ["N", 0.5, 0.3333, 0.1151], ["N", 0.6667, 0.6667, 0.1151], ["N", 0.8333, 1.0, 0.1151], ["N", 0.6667, 0.1667, 0.1151], ["N", 0.8333, 0.5, 0.1151], ["N", 0.0, 0.8333, 0.1151], ["N", 1.0, 0.3333, 0.1151], ["Ga", 0.1667, 0.6667, 0.1537], ["Ga", 0.3333, 1.0, 0.1537], ["Ga", 0.1667, 0.1667, 0.1537], ["Ga", 0.3333, 0.5, 0.1537], ["Ga", 0.5, 0.8333, 0.1537], ["Ga", 0.5, 0.3333, 0.1537], ["Ga", 0.6667, 0.6667, 0.1537], ["Ga", 0.8333, 1.0, 0.1537], ["Ga", 0.6667, 0.1667, 0.1537], ["Ga", 0.8333, 0.5, 0.1537], ["Ga", 0.0, 0.8333, 0.1537], ["Ga", 1.0, 0.3333, 0.1537], ["N", 0.0, 0.5, 0.1663], ["N", 0.1667, 0.8333, 0.1663], ["N", 0.0, 0.0, 0.1663], ["N", 0.1667, 0.3333, 0.1663], ["N", 0.3333, 0.6667, 0.1663], ["N", 0.3333, 0.1667, 0.1663], ["N", 0.5, 0.5, 0.1663], ["N", 0.6667, 0.8333, 0.1663], ["N", 0.5, 0.0, 0.1663], ["N", 0.6667, 0.3333, 0.1663], ["N", 0.8333, 0.6667, 0.1663], ["N", 0.8333, 0.1667, 0.1663], ["Ga", 0.0, 0.5, 0.205], ["Ga", 0.1667, 0.8333, 0.205], ["Ga", 0.0, 0.0, 0.205], ["Ga", 0.1667, 0.3333, 0.205], ["Ga", 0.3333, 0.6667, 0.205], ["Ga", 0.3333, 0.1667, 0.205], ["Ga", 0.5, 0.5, 0.205], ["Ga", 0.6667, 0.8333, 0.205], ["Ga", 0.5, 0.0, 0.205], ["Ga", 0.6667, 0.3333, 0.205], ["Ga", 0.8333, 0.6667, 0.205], ["Ga", 0.8333, 0.1667, 0.205], ["N", 0.1667, 0.6667, 0.2176], ["N", 0.3333, 1.0, 0.2176], ["N", 0.1667, 0.1667, 0.2176], ["N", 0.3333, 0.5, 0.2176], ["N", 0.5, 0.8333, 0.2176], ["N", 0.5, 0.3333, 0.2176], ["N", 0.6667, 0.6667, 0.2176], ["N", 0.8333, 1.0, 0.2176], ["N", 0.6667, 0.1667, 0.2176], ["N", 0.8333, 0.5, 0.2176], ["N", 0.0, 0.8333, 0.2176], ["N", 1.0, 0.3333, 0.2176], ["H", 0.3333, 1.0, 0.2377], ["H", 0.1667, 0.1667, 0.2377], ["H", 0.3333, 0.5, 0.2377], ["H", 0.5, 0.8333, 0.2377], ["H", 0.6667, 0.6667, 0.2377], ["H", 0.6667, 0.1667, 0.2377], ["H", 0.8333, 0.5, 0.2377], ["H", 0.0, 0.8333, 0.2377], ["H", 1.0, 0.3333, 0.2377], ["O", 0.6331, 0.237, 0.6407], ["Sr", 0.7328, 0.1393, 0.8156], ["Sr", 0.4274, 0.0655, 0.6621], ["O", 0.2465, 0.655, 0.8497], ["Sr", 0.3229, 0.5125, 0.8702], ["O", 0.379, 0.2362, 0.8844], ["O", 0.9823, 0.915, 0.9033], ["Al", 0.09, 0.6092, 0.7614], ["O", 0.84, 0.2116, 0.592], ["O", 0.4802, 0.2996, 0.6953], ["Sr", 0.8053, 0.4018, 0.9302], ["O", 0.6497, 0.8051, 0.592], ["O", 0.0434, 0.6512, 0.9202], ["O", 0.8344, 0.5875, 0.6485], ["Sr", 0.9413, 0.6952, 0.8832], ["O", 0.5916, 0.3982, 0.7473], ["O", 0.6065, 0.8978, 0.7269], ["O", 0.1276, 0.6825, 0.6827], ["O", 0.325, 0.654, 0.9645], ["Al", 0.6048, 0.3171, 0.7181], ["Sr", 0.1159, 0.462, 0.6979], ["O", 0.3695, 0.8469, 0.6359], ["O", 0.8631, 0.1444, 0.7772], ["O", 0.8249, 0.6055, 0.8393], ["Sr", 0.6116, 0.41, 0.8556], ["O", 0.1489, 0.92, 0.8369], ["Al", 0.4592, 0.1316, 0.8912], ["O", 0.7323, 0.007, 0.9192], ["O", 0.3381, 0.5244, 0.9172], ["Sr", 0.7126, 0.5453, 0.7888], ["O", 0.3066, 0.1944, 0.6457], ["Sr", 0.4424, 0.5798, 0.6071], ["O", 0.1806, 0.1068, 0.768], ["O", 0.0697, 0.4589, 0.7459], ["Sr", 0.8305, 0.7995, 0.6214], ["O", 0.9883, 0.4966, 0.9649], ["Sr", 0.788, 0.7908, 0.9353], ["O", 0.3281, 0.9557, 0.8967], ["O", 0.0182, 0.4128, 0.6453], ["Sr", 0.1292, 0.061, 0.8701], ["O", 0.3565, 0.575, 0.7074], ["O", 0.6614, 0.8547, 0.965], ["O", 0.5827, 0.3711, 0.5844], ["Sr", 0.0304, 0.2206, 0.6214], ["O", 0.5854, 0.8979, 0.8311], ["Al", 0.2009, 0.8211, 0.7052], ["O", 0.1463, 0.7425, 0.7368], ["Sr", 0.0457, 0.0323, 0.8083], ["O", 0.8649, 0.821, 0.792], ["Sr", 0.4095, 0.6692, 0.8109], ["Sr", 0.4943, 0.4006, 0.9232], ["Sr", 0.7341, 0.8905, 0.7635], ["O", 0.7162, 0.5272, 0.9014], ["O", 0.3818, 0.9009, 0.7039], ["O", 0.9961, 0.995, 0.962], ["Sr", 0.8094, 0.2791, 0.6714], ["Sr", 0.7432, 0.7789, 0.8349], ["O", 0.4829, 0.5107, 0.963], ["Al", 0.5156, 0.1655, 0.9535], ["Sr", 0.5611, 0.4188, 0.6538], ["O", 0.2021, 0.8626, 0.592], ["Sr", 0.6666, 0.0194, 0.622], ["O", 0.9331, 0.5781, 0.7755], ["O", 0.6481, 0.3233, 0.9658], ["O", 0.5767, 0.1522, 0.7307], ["O", 0.0253, 0.2037, 0.7059], ["O", 0.0258, 0.021, 0.5922], ["Sr", 0.8273, 0.9772, 0.6927], ["Sr", 0.1708, 0.9779, 0.9349], ["Sr", 0.0821, 0.6505, 0.6371], ["Sr", 0.4495, 0.7477, 0.6729], ["O", 0.8662, 0.6643, 0.963], ["O", 0.5549, 0.2037, 0.9203], ["O", 0.2264, 0.6817, 0.7848], ["Sr", 0.0786, 0.2486, 0.7524], ["Sr", 0.8087, 0.327, 0.7573], ["Al", 0.5594, 0.0087, 0.7122], ["O", 0.6349, 0.0376, 0.6806], ["Al", 0.0183, 0.6585, 0.954], ["O", 0.7803, 0.4054, 0.7076], ["Al", 0.3292, 0.5094, 0.9521], ["O", 0.8078, 0.7791, 0.7231], ["O", 0.576, 0.1436, 0.8658], ["Sr", 0.9956, 0.1726, 0.938], ["O", 0.4916, 0.9954, 0.5888], ["Sr", 0.4345, 0.1799, 0.7692], ["O", 0.2414, 0.3416, 0.59], ["O", 0.5231, 0.0135, 0.9625], ["Al", 0.6764, 0.0058, 0.9514], ["Sr", 0.22, 0.1733, 0.6901], ["O", 0.3169, 0.6848, 0.589], ["O", 0.1689, 0.811, 0.9644], ["Sr", 0.7165, 0.026, 0.8739], ["Sr", 0.2823, 0.1365, 0.6026], ["O", 0.3574, 0.1549, 0.9623], ["Sr", 0.3615, 0.907, 0.8492], ["O", 0.9195, 0.06, 0.8477], ["O", 0.5279, 0.6626, 0.7702], ["Sr", 0.0214, 0.8638, 0.7496], ["O", 0.1858, 0.3484, 0.9629], ["O", 0.8169, 0.1617, 0.9644], ["O", 0.5102, 0.5585, 0.8411], ["O", 0.8789, 0.6475, 0.5904], ["Sr", 0.0549, 0.6785, 0.8195], ["Sr", 0.5612, 0.5825, 0.7272], ["Sr", 0.7891, 0.4096, 0.6108], ["Sr", 0.8915, 0.6504, 0.6937], ["O", 0.6386, 0.2758, 0.7972], ["O", 0.8568, 0.0117, 0.6454], ["Sr", 0.3752, 0.7237, 0.7436], ["Al", 0.3469, 0.8467, 0.602], ["O", 0.5478, 0.6322, 0.6476], ["Sr", 0.2988, 0.7512, 0.9248], ["O", 0.1341, 0.9332, 0.7015]]}, "definitions": "The barrier for holes is the channel's valence edge less the insulator's, and that for electrons is the insulator's conduction edge less the channel's. By our own rule, the glass's valence edge passes over one filled level for every 20 anions, which in oxides usually puts it 0.2 to 0.7 eV under the highest, and with nitrogen can put it further. Its conduction edge passes over up to as many empty levels that are spread over fewer than ten atoms.", "run_times": ["r²SCAN and HSE06 on the channel's crystal (4 atoms): 11 s on 16 vCPUs (Intel Xeon).", "melt, quench and vibrations of the glass with PET-MAD, 6 runs (105 atoms): 1,555 to 2,218 s each on 4 vCPUs (AMD EPYC).", "r²SCAN relaxation of the glass in the DFT code, 6 runs (105 atoms): 125 to 516 s each on 16 vCPUs (AMD EPYC, Intel Xeon).", "levels of the glass in the DFT code, once with HSE06 and twice with dielectric-dependent PBE0, 6 runs (105 atoms): 268 to 539 s each on 16 vCPUs (AMD EPYC, Intel Xeon).", "melt and quench of the insulator on the channel with PET-MAD, 10 runs (282 atoms): 695 to 1,873 s each on 16 vCPUs (AMD EPYC, Intel Xeon).", "r²SCAN relaxation of the stack in the DFT code, 10 runs (372 atoms): 544 to 1,100 s each on 16 vCPUs (AMD EPYC, Intel Xeon)."]}